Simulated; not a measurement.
{"material": "amorphous B₅₇N₃₈H₅ at 3.420 g/cm³", "nominal_atomic_percent": {"B": 57.0, "H": 5.0, "N": 38.0}, "how_its_cells_were_made": "Learned potentials (NEPs) cooled 6 melts of about 103 atoms (starting temperature 4000 K) at 35 to 560 K/ps, at the stated density. Of several coolings of each, the amorphous one of lowest energy was annealed by the learned potential PET-MAD. The amorphous ones were 5 from NEP89. VASP, in r²SCAN+rVV10 without spin, then relaxed each glass's atoms at 0 K. Springs hindered gas molecules from forming while it was hot. The density is an input. So fast a quench leaves far more dangling bonds than a real film has, and the composition may really crystallise or unmix.", "remarks": ["Some of these results are doubtful; see the notes after them."], "cell": "Number 4 of 5. One cell's values scatter about the glass's.", "atoms_in_the_cell": {"B": 58, "H": 5, "N": 39}, "structure": {"method": "A learned potential's quench, last relaxed in r²SCAN+rVV10 by our DFT code.", "cubic_cell_side_angstrom": 8.302, "positions_angstrom": {"B": [[0.39, 1.78, 6.57], [1.94, 5.24, 5.95], [0.17, 6.5, 3.55], [4.06, 2.75, 2.87], [4.17, 4.03, 6.18], [3.95, 8.24, 1.71], [6.34, 1.61, 7.72], [7.44, 0.17, 6.08], [0.94, 7.09, 7.29], [8.14, 4.14, 4.8], [3.39, 7.06, 7.25], [4.93, 0.32, 5.9], [7.06, 1.88, 3.86], [3.28, 5.84, 1.75], [5.99, 2.87, 4.67], [7.82, 5.89, 5.79], [1.96, 0.92, 6.66], [2.54, 0.17, 3.6], [6.74, 4.16, 7.02], [0.25, 0.75, 0.24], [6.04, 4.01, 2.61], [7.38, 4.75, 0.51], [2.31, 8.22, 5.16], [0.48, 4.8, 1.87], [5.42, 7.79, 8.03], [4.63, 6.23, 7.84], [5.0, 4.17, 4.27], [5.25, 3.58, 7.46], [5.34, 5.26, 6.74], [0.65, 7.61, 4.87], [1.82, 6.88, 4.09], [2.06, 3.21, 1.52], [4.1, 2.39, 5.92], [0.76, 3.17, 3.69], [5.62, 6.49, 1.61], [6.5, 7.94, 3.87], [6.36, 0.62, 1.66], [7.95, 6.96, 1.15], [2.72, 7.95, 0.14], [0.8, 2.32, 0.62], [3.84, 6.34, 4.91], [4.09, 1.57, 8.12], [6.24, 5.41, 3.67], [4.7, 1.33, 3.56], [5.16, 2.63, 0.62], [0.16, 0.61, 2.7], [7.7, 2.6, 1.52], [2.39, 3.16, 7.32], [1.29, 1.34, 5.17], [2.04, 1.41, 1.39], [4.34, 4.18, 0.64], [2.93, 3.23, 4.95], [4.45, 7.08, 3.63], [0.19, 4.13, 7.4], [1.78, 7.3, 2.39], [2.01, 5.17, 0.08], [2.74, 4.91, 3.23], [6.33, 6.57, 7.76]], "H": [[0.21, 6.78, 8.26], [2.86, 2.44, 2.22], [2.21, 5.54, 1.2], [6.11, 6.96, 5.68], [7.45, 2.65, 5.88]], "N": [[6.43, 1.9, 0.89], [4.78, 5.22, 5.34], [8.13, 2.09, 2.9], [4.5, 5.62, 0.96], [0.54, 6.31, 2.12], [7.97, 7.88, 3.73], [2.89, 7.2, 1.48], [6.75, 5.68, 6.69], [6.16, 7.92, 5.39], [0.04, 7.25, 6.11], [2.09, 6.13, 7.2], [2.72, 4.08, 6.2], [4.9, 1.59, 5.07], [3.12, 1.89, 6.98], [3.27, 0.9, 0.82], [1.42, 0.06, 7.81], [7.33, 4.05, 1.83], [1.59, 0.53, 2.5], [3.94, 0.08, 3.2], [8.06, 1.31, 5.18], [3.64, 3.84, 3.75], [1.81, 2.46, 4.49], [7.81, 0.08, 1.39], [4.88, 3.43, 1.87], [5.32, 7.92, 1.21], [7.63, 1.02, 7.33], [7.56, 5.5, 4.28], [6.82, 6.1, 0.8], [0.91, 2.85, 7.46], [5.16, 0.73, 7.36], [2.49, 5.73, 4.59], [2.82, 3.86, 0.33], [1.51, 4.07, 2.63], [6.12, 0.88, 3.17], [5.77, 6.67, 3.17], [3.63, 7.63, 5.84], [6.97, 3.5, 5.64], [0.58, 4.84, 0.33], [0.52, 4.81, 6.03]]}}, "density": {"method": "It's an input.", "g_per_cm3": 3.42}, "pressure": {"method": "The static pressure at that density, in r²SCAN+rVV10 by our DFT code.", "known_error": "It was within 1.5 GPa of VASP's in 19 films. It depends on the quench, and isn't a prediction of a deposited film's stress.", "caution": "Some of these results are doubtful; see the notes after them.", "gpa": 44.7, "notes_on_the_results": {"caution": ["At this density the quenched network is strongly compressed, so the values below aren't those of a film that is free of stress."]}}, "thermal_conductivity": {"method": "Calculated by the harmonic theory of Allen and Feldman, in r²SCAN+rVV10 without spin, by our plane-wave PAW DFT code. That relaxed the cell's atoms again at its volume, to 0.003 eV/Å, and found its force constants by perturbation theory, at 500 eV and the k-point (¼, ¼, ¼). They were interpolated to 4×4×4 wavevectors, with the long-ranged forces of the Born charges. A mode's diffusivity sums its couplings to the others by the heat flux, and we gave that sum's delta function a Gaussian's standard deviation of 2.9 meV, which is four spacings of the lower half of the modes. The modes have Bose–Einstein statistics, and the structure is frozen at every temperature. Anharmonicity, the long free paths of sound waves, any electrons' heat and a film's interfaces are left out.", "known_error": "It failed its check, and can read far too low. For 17 films of silicon nitride, silicon and carbon at room temperature, it gave a median 0.7 of the measured value, and 0.4 to 1.0 for eight in ten. It told them apart no better than one constant does. Hydrogenated silicon came out at a third of the measured value, and a bulk diamond-like carbon at under a tenth. Three carbon films read 0.8 to 1.5 at room temperature, and 0.4 to 0.9 at 100 K.", "cautions": ["Some of these results are doubtful; see the notes after them."], "at_300_k_w_per_m_k": 2.42, "along_x_y_and_z_at_300_k_w_per_m_k": [2.5, 2.32, 2.43], "by_temperature_w_per_m_k": {"100 K": 0.483, "150 K": 0.99, "200 K": 1.52, "250 K": 2.0, "300 K": 2.42, "400 K": 3.04, "500 K": 3.45, "600 K": 3.72}, "notes_on_the_results": {"cautions": ["In this cell, halving or doubling the Gaussian changes the value at 300 K by 16%.", "In this cell, halving or doubling the Gaussian changes the value at 100 K by 48%."]}}, "dielectric_response": {"method": "Perturbation theory in r²SCAN+rVV10 by our DFT code, on a shifted 2×2×2 mesh, with the ions' part from the harmonic modes at Γ. One soft mode can dominate that part in a cell.", "known_error": "These weren't checked against measurements, and defect levels in a quenched cell's gap can inflate them. In 16 cells the electronic constant was a median 7% above that of a method in VASP, and the static one 11%.", "electronic_dielectric_constant": 7.49, "static_dielectric_constant": 12.3, "mean_born_charges_e": {"B": 1.44, "H": -0.15, "N": -2.13}}, "notes_on_the_results": {"remarks": ["1 of the 6 melts ended with crystallites or stacked layers, and is left out."]}, "run_times": ["r²SCAN+rVV10 relaxation, perturbation theory with a field and Allen–Feldman sums in our DFT code (102 atoms): 292 s on 16 vCPUs (AMD EPYC)."]}